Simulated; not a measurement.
{"formula": "LaMnCoP2", "space_group": "I-4m2", "property": "magnetic ground state among collinear orders", "method": {"name": "r²SCAN", "program": "dft", "known_error": "On metals of V to Ni other than oxides and halides in our tests, it told rightly whether a magnet has a net moment or is an antiferromagnet in 82 of 96, made strong magnets' net moments 14% too large on average, and gave moments to 13 of 22 that have no magnetic order. Its competing phases and elements may have used any of our builds. Put on one zero, their energies agreed within 0.13 meV per atom in nine of ten, but about one magnetic run in fifty ended in another state."}, "notes": ["The moments are spins alone, and a site's is that within a sphere whose radius is about 0.4 of its atom's shortest bond.", "r²SCAN puts the magnetic metals Cr, Fe and Co too low in energy beside many of their compounds, so one that has been made can seem unstable, most of all where that element is among its competing phases.", "Plain r²SCAN's moments in the antiferromagnetic metals that we tested were about right where the measured ones are large, but 1 to 2 μB too high where those are about 2 μB or less. Plain r²SCAN also gives moments, small or large, to many metals that have no magnetic order."], "caution": "Some of these results are doubtful; see the notes after them.", "structure": {"cell": {"a": 3.826, "c": 11.583}, "sites": [["La", "2a", 0, 0, 0], ["Mn", "2c", 0, 0.5, 0.25], ["Co", "2d", 0, 0.5, 0.75], ["P", "4e", 0, 0, 0.3588]], "relaxed_in": "r²SCAN", "starting_structure": "a calculated one from the Open Quantum Materials Database"}, "values": {"magnetic_order": "antiferromagnetic", "kind_of_order_is_decided_in_this_method": true, "net_moment_μB_per_formula_unit": 0.0, "site_moments_μB": {"Mn": [2.86, -2.86], "Co": [1.26, -1.26]}, "list_of_orders": [{"order": "the ground state's order (spins opposed in half of the Co–Mn pairs at 2.69 Å, all of the Mn–Mn pairs at 3.80 Å, all of the Co–Co pairs at 3.80 Å and all of the Co–Mn pairs at 5.85 Å)", "energy_meV_per_magnetic_atom": -16.3}, {"order": "spins opposed in half of the Co–Mn pairs at 2.69 Å, all of the Mn–Mn pairs at 3.80 Å, all of the Co–Co pairs at 3.80 Å and half of the Co–Mn pairs at 5.85 Å", "energy_meV_per_magnetic_atom": -12.1}, {"order": "spins opposed in half of the Co–Mn pairs at 2.69 Å, all of the Mn–Mn pairs at 3.80 Å, all of the Co–Co pairs at 3.80 Å and none of the Co–Mn pairs at 5.85 Å", "energy_meV_per_magnetic_atom": -9.6}, {"order": "Co opposed to Mn (spins opposed in all of the Co–Mn pairs at 2.69 Å, none of the Mn–Mn pairs at 3.80 Å, none of the Co–Co pairs at 3.80 Å and all of the Co–Mn pairs at 5.85 Å)", "energy_meV_per_magnetic_atom": 0}]}, "ground_state": {"method": "r²SCAN", "program": "dft", "energy_above_hull_meV_per_atom": 133}, "notes_on_the_results": {"notes": ["By their coarse meshes of k-points, the list's energies can be several meV off.", "Spins are opposed in half of the Co–Mn pairs at 2.71 Å and in all of the Co–Co pairs at 3.83 Å.", "This is the lowest state found from ten collinear starts. The list's distances and energies, per Mn or Co atom, are from rougher runs with fewer k-points, on the structure relaxed from parallel spins. With the two compared states relaxed and with the full k-points, this state lies 21 meV per Mn or Co atom below the state that parallel spins led to. Some spins of a parallel start turned over by themselves, so there is no relaxed parallel state to compare with. The list leaves out further states, from −5.5 up.", "In its magnetic order, a distortion strains the crystal by up to 0.6%, which is averaged out in the structure that is given."]}}